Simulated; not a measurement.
{"material": "amorphous SiO₂/largely crystalline HfO₂ with an oxide layer of 75% Al and 25% Pb", "family": "dipole layers between amorphous silica and largely crystalline hafnia", "design": {"dopant": "Pb", "codopant": "Al", "share": 75}, "added_cations_1e14_per_cm2": {"Al": 5.44, "Pb": 1.81}, "method": "Learned potentials made this structure. NEP89 quenched the two films, and PET-MAD relaxed them, and then, with every mass set to 25 u, melted the middle of the stack at 5000 K, held it at 3200 K for 4.5 ps, cooled it to 1400 K in 9 ps and then to 100 K, and relaxed it. r²SCAN at 500 eV (PAW, Γ point, dipole correction) then relaxed it for up to 12 steps, towards 0.12 eV/Å. Atoms tagged 0 stayed where the potentials put them, and those tagged 2 moved as one body. The undoped stacks' and crystalline oxides' values were calculated beforehand in the DFT code, with the same PAW files. A threshold shift is the vacuum step of a blank, which is the same stack with a layer of HfO₂, less this stack's.", "check_against_measurements": "This method missed its check: for six elements, differences between mean shifts were 0.32 V off, where 0.25 was allowed and predicting no change gives 0.44. That supports a large change's direction, and not its size. The other quantities are unchecked. Measured with Al alone, in other stacks: +40 mV for each 10¹⁴/cm² (Suarez-Segovia et al., IEEE Electron Device Letters), and +0.12 V for 0.56 nm of its oxide (Zheng et al., IEEE Transactions on Electron Devices, 2022). No measured shift was compared for Pb.", "limits": "There is no silicon channel, gate metal or fixed charge, and the layer was put at the interface by hand. The potentials have no explicit long-range electrostatics. PET-MAD's energies favour large dipoles more than r²SCAN's do, so it probably exaggerates differences between layers. The slab's free faces can set its gap. The melt's height is fixed by an assumed volume for each oxide, which the added thickness mostly repeats.", "note": "This is one small glass. Its step scatters from glass to glass by 0.6 to 1.2 V, depending on the layer, so only the mean of many is a prediction. A state's shares are as the DFT code divides it among the atoms, and another division would give other shares.", "zero_of_the_shifts": "The blank only adds HfO₂ to HfO₂, which should shift nothing, yet its vacuum step lies 0.26 ± 0.05 V from that of the stack with no layer, for an unknown cause. So the zero of these shifts is unsure by about that much, and those from the blank were mostly more negative than the measured ones. This layer's mean shift is negative from the blank and positive from the stack with no layer, so the calculation doesn't show which way it moves a threshold.", "threshold_shift_of_all_cells_V": {"mean": -0.208, "standard_error": 0.081, "cells": 128, "mean_from_the_stack_with_no_layer": 0.057}, "r2SCAN": {"vacuum_step_hafnia_less_silica_eV": -1.375, "slab_gap_eV": 4.022, "highest_filled_state_shares": {"O": 0.95, "Si": 0.0, "Hf": 0.01, "Al": 0.04, "Pb": 0.0}, "lowest_empty_state_shares": {"O": 0.41, "Si": 0.0, "Hf": 0.34, "Al": 0.01, "Pb": 0.23}, "threshold_shift_V": -0.047, "largest_force_left_eV_per_angstrom": 0.115, "dopants": {"Al": {"effective_coordination_number": 4.03, "oxygen_bond_angstrom": 1.772, "share_of_its_oxygens_on_Si": 0.41, "share_of_its_oxygens_on_Hf": 0.59}, "Pb": {"effective_coordination_number": 4.34, "oxygen_bond_angstrom": 2.44, "share_of_its_oxygens_on_Si": 0.2, "share_of_its_oxygens_on_Hf": 0.9}}, "Si_O_Si_bridges": 41, "oxygens_on_one_Si": 14, "O_O_bonds": 0}, "structure_from_the_learned_potentials": {"cell_angstrom": [10.5, 10.5, 29.0], "elements": "O O Si O O O O O O Si Si O Si Si Si O O O Si O O O Si O O O Si Si O O Si O O O Si O Si O O Si O O O O O Si O Si O Si Si O O Si Si Si O O O O O Si O O O O Si Si O O O O Hf Hf O Hf O O Hf O Hf O O Hf Hf O Hf O Hf O O O O O O Hf O O O O O Hf O Hf O O Hf Hf O O Hf O O O O O O O O O Hf O O O O Hf O O Hf Hf Hf O O Hf O Hf Hf O O O O O Hf O Al O O O Al O Al O Al Al Al O O O O Pb O Pb O", "tags": "1000010001111101010001000001111010010001110111011001110010010001001010101112121211112221212222111111221111212121222121221211221211112222222211221111111111111111111", "positions_angstrom": [[4.982, 4.467, 10.183], [2.27, 1.735, 8.495], [4.449, 5.534, 6.298], [8.019, 7.15, 5.305], [8.524, 3.012, 6.529], [10.119, 5.364, 10.466], [5.318, 6.712, 5.557], [0.569, 9.319, 8.745], [6.514, 10.289, 7.795], [3.074, 0.763, 9.649], [4.884, 9.376, 10.966], [5.858, 8.703, 9.869], [0.972, 0.392, 13.671], [4.507, 4.278, 11.712], [6.81, 8.898, 8.613], [7.908, 5.471, 12.611], [5.598, 1.404, 5.932], [8.331, 9.043, 9.229], [6.651, 0.181, 6.197], [6.735, 7.722, 7.503], [9.37, 0.597, 7.949], [0.37, 3.583, 19.266], [8.494, 4.187, 7.642], [1.124, 5.967, 8.42], [9.398, 8.479, 6.996], [2.342, 7.92, 7.274], [1.857, 1.486, 6.907], [9.764, 3.805, 10.302], [4.5, 0.417, 10.49], [1.356, 1.914, 13.183], [7.519, 3.939, 12.428], [7.057, 4.287, 8.342], [2.298, 5.971, 10.75], [2.818, 5.676, 6.204], [5.484, 4.293, 8.687], [3.176, 3.335, 11.801], [4.62, 2.615, 6.43], [8.17, 0.663, 5.76], [8.886, 5.684, 7.226], [10.328, 6.746, 14.622], [5.723, 9.983, 15.002], [8.64, 1.4, 18.345], [1.88, 10.378, 6.675], [3.752, 8.215, 11.184], [8.4, 3.39, 11.136], [0.862, 6.294, 10.014], [4.791, 5.529, 7.893], [1.817, 2.417, 11.714], [4.43, 7.774, 14.256], [1.972, 9.331, 7.909], [1.638, 6.504, 6.954], [3.57, 1.296, 15.63], [0.162, 3.293, 16.45], [3.074, 6.894, 11.84], [9.27, 1.555, 6.625], [6.573, 7.714, 5.883], [0.484, 7.73, 10.606], [0.367, 1.914, 6.348], [4.869, 4.063, 5.698], [5.609, 9.482, 12.427], [4.868, 2.918, 8.031], [9.285, 6.987, 6.344], [3.149, 9.836, 8.901], [4.163, 5.758, 12.422], [9.59, 3.572, 8.67], [6.321, 9.27, 5.41], [5.7, 8.809, 13.908], [9.541, 9.507, 8.252], [2.149, 1.05, 10.921], [3.066, 2.214, 6.11], [0.562, 3.058, 10.924], [0.346, 6.641, 5.952], [6.763, 2.065, 17.84], [4.864, 10.119, 19.496], [0.886, 8.056, 18.907], [3.191, 0.764, 22.158], [5.372, 0.481, 17.683], [8.441, 9.856, 21.679], [6.845, 6.931, 18.433], [6.69, 7.451, 23.692], [10.114, 1.285, 16.793], [10.394, 0.63, 14.898], [7.938, 3.825, 17.182], [1.736, 4.68, 15.951], [10.191, 6.012, 22.169], [3.187, 4.638, 23.643], [8.444, 3.347, 23.265], [10.277, 0.352, 20.139], [4.942, 8.599, 23.263], [8.965, 6.419, 15.449], [1.442, 7.128, 21.877], [4.94, 1.883, 21.872], [4.941, 7.13, 21.874], [3.189, 9.888, 23.626], [9.815, 7.436, 13.272], [1.391, 10.102, 19.199], [0.746, 5.44, 14.413], [3.671, 4.26, 14.997], [7.907, 3.051, 13.772], [10.214, 9.868, 17.636], [10.189, 7.45, 23.692], [3.191, 6.011, 22.169], [3.098, 1.099, 19.951], [9.72, 4.437, 17.929], [2.225, 10.032, 14.178], [5.562, 6.411, 17.0], [6.69, 6.014, 22.166], [2.216, 2.906, 19.126], [10.195, 2.198, 23.686], [6.654, 5.109, 14.896], [8.441, 8.602, 23.264], [0.63, 5.775, 17.278], [8.446, 4.606, 21.686], [1.445, 1.882, 21.867], [1.436, 9.854, 21.679], [5.78, 2.894, 16.205], [6.693, 9.894, 23.635], [6.305, 5.751, 19.92], [4.946, 9.855, 21.68], [10.196, 4.64, 23.643], [10.054, 7.723, 17.557], [3.191, 2.194, 23.692], [8.845, 6.216, 18.414], [5.836, 3.048, 19.184], [4.937, 4.604, 21.686], [4.94, 3.347, 23.267], [0.234, 9.997, 12.541], [6.692, 4.641, 23.637], [4.829, 5.926, 15.223], [8.535, 10.214, 19.444], [2.535, 8.31, 15.04], [3.44, 9.103, 16.605], [8.44, 7.131, 21.875], [10.193, 0.763, 22.159], [6.691, 2.2, 23.688], [1.441, 8.598, 23.264], [6.691, 0.765, 22.16], [3.194, 7.448, 23.695], [10.19, 9.892, 23.634], [8.442, 1.882, 21.872], [5.641, 8.373, 19.076], [3.389, 4.506, 19.684], [1.444, 3.346, 23.265], [1.441, 4.602, 21.684], [4.04, 2.85, 16.021], [2.021, 7.538, 12.942], [6.736, 0.483, 19.982], [2.914, 6.436, 15.986], [4.494, 10.487, 16.183], [8.092, 1.655, 15.923], [5.117, 4.399, 19.927], [2.885, 3.459, 17.284], [7.335, 3.473, 15.478], [7.768, 6.327, 14.106], [0.429, 8.289, 12.223], [1.346, 1.268, 18.002], [6.936, 7.824, 14.064], [0.561, 7.893, 15.606], [8.213, 8.55, 18.366], [8.119, 0.706, 13.937], [5.875, 3.685, 12.366], [3.238, 7.152, 18.413], [3.141, 9.13, 19.472]]}, "structure_after_r2SCAN": {"cell_angstrom": [10.5, 10.5, 29.0], "elements": "O O Si O O O O O O Si Si O Si Si Si O O O Si O O O Si O O O Si Si O O Si O O O Si O Si O O Si O O O O O Si O Si O Si Si O O Si Si Si O O O O O Si O O O O Si Si O O O O Hf Hf O Hf O O Hf O Hf O O Hf Hf O Hf O Hf O O O O O O Hf O O O O O Hf O Hf O O Hf Hf O O Hf O O O O O O O O O Hf O O O O Hf O O Hf Hf Hf O O Hf O Hf Hf O O O O O Hf O Al O O O Al O Al O Al Al Al O O O O Pb O Pb O", "tags": "1000010001111101010001000001111010010001110111011001110010010001001010101112121211112221212222111111221111212121222121221211221211112222222211221111111111111111111", "positions_angstrom": [[4.998, 4.476, 10.182], [2.27, 1.735, 8.495], [4.449, 5.534, 6.298], [8.019, 7.15, 5.305], [8.524, 3.012, 6.529], [10.142, 5.361, 10.474], [5.318, 6.712, 5.557], [0.569, 9.319, 8.745], [6.514, 10.289, 7.795], [3.084, 0.77, 9.634], [4.898, 9.414, 10.942], [5.847, 8.699, 9.854], [0.985, 0.42, 13.62], [4.516, 4.306, 11.708], [6.81, 8.898, 8.613], [7.885, 5.532, 12.51], [5.598, 1.404, 5.932], [8.329, 9.046, 9.227], [6.651, 0.181, 6.197], [6.735, 7.722, 7.503], [9.37, 0.597, 7.949], [0.496, 3.725, 19.189], [8.494, 4.187, 7.642], [1.124, 5.967, 8.42], [9.398, 8.479, 6.996], [2.342, 7.92, 7.274], [1.857, 1.486, 6.907], [9.77, 3.81, 10.292], [4.528, 0.45, 10.442], [1.347, 1.945, 13.144], [7.522, 3.989, 12.388], [7.057, 4.287, 8.342], [2.317, 6.012, 10.722], [2.818, 5.676, 6.204], [5.484, 4.293, 8.687], [3.178, 3.373, 11.79], [4.62, 2.615, 6.43], [8.17, 0.663, 5.76], [8.886, 5.684, 7.226], [10.406, 6.76, 14.576], [5.808, 10.045, 14.951], [8.793, 1.477, 18.268], [1.88, 10.378, 6.675], [3.754, 8.272, 11.185], [8.4, 3.406, 11.111], [0.867, 6.302, 10.007], [4.791, 5.529, 7.893], [1.829, 2.442, 11.686], [4.493, 7.853, 14.182], [1.972, 9.331, 7.909], [1.638, 6.504, 6.954], [3.678, 1.398, 15.533], [0.267, 3.392, 16.386], [3.089, 6.934, 11.812], [9.27, 1.555, 6.625], [6.573, 7.714, 5.883], [0.472, 7.736, 10.582], [0.367, 1.914, 6.348], [4.869, 4.063, 5.698], [5.654, 9.543, 12.38], [4.868, 2.918, 8.031], [9.285, 6.987, 6.344], [3.149, 9.836, 8.901], [4.182, 5.8, 12.39], [9.59, 3.572, 8.67], [6.321, 9.27, 5.41], [5.772, 8.874, 13.854], [9.541, 9.507, 8.252], [2.18, 1.066, 10.917], [3.066, 2.214, 6.11], [0.571, 3.051, 10.884], [0.346, 6.641, 5.952], [6.896, 2.152, 17.789], [5.005, 10.241, 19.416], [1.013, 8.141, 18.885], [3.356, 0.916, 22.059], [5.462, 0.6, 17.597], [8.606, 10.007, 21.58], [6.98, 7.068, 18.328], [6.854, 7.602, 23.594], [10.238, 1.387, 16.736], [10.428, 0.67, 14.855], [8.054, 3.938, 17.128], [1.843, 4.752, 15.897], [10.355, 6.163, 22.07], [3.352, 4.789, 23.544], [8.609, 3.498, 23.167], [10.418, 0.461, 20.047], [5.107, 8.75, 23.164], [9.044, 6.388, 15.38], [1.607, 7.279, 21.778], [5.104, 2.034, 21.774], [5.106, 7.281, 21.776], [3.354, 10.04, 23.527], [9.826, 7.425, 13.236], [1.532, 10.202, 19.114], [0.853, 5.482, 14.349], [3.781, 4.348, 14.943], [7.961, 3.139, 13.735], [10.438, 9.96, 17.542], [10.354, 7.601, 23.593], [3.356, 6.162, 22.07], [3.268, 1.227, 19.873], [9.833, 4.563, 17.861], [2.264, 10.092, 14.112], [5.661, 6.539, 16.929], [6.855, 6.166, 22.068], [2.336, 3.022, 19.073], [10.36, 2.349, 23.587], [6.735, 5.199, 14.831], [8.606, 8.753, 23.165], [0.75, 5.88, 17.2], [8.611, 4.758, 21.588], [1.61, 2.033, 21.768], [1.601, 10.005, 21.58], [5.887, 2.992, 16.171], [6.858, 10.045, 23.536], [6.454, 5.9, 19.821], [5.111, 10.006, 21.581], [10.36, 4.791, 23.545], [10.204, 7.833, 17.506], [3.356, 2.346, 23.594], [8.98, 6.346, 18.363], [6.004, 3.19, 19.117], [5.101, 4.755, 21.588], [5.105, 3.498, 23.169], [0.237, 10.009, 12.512], [6.856, 4.792, 23.538], [4.927, 6.022, 15.157], [8.676, 10.314, 19.382], [2.604, 8.383, 14.976], [3.514, 9.207, 16.509], [8.604, 7.282, 21.776], [10.358, 0.914, 22.061], [6.856, 2.352, 23.59], [1.606, 8.749, 23.165], [6.856, 0.916, 22.062], [3.358, 7.599, 23.596], [10.355, 10.043, 23.536], [8.607, 2.033, 21.774], [5.832, 8.519, 19.006], [3.544, 4.648, 19.579], [1.608, 3.498, 23.166], [1.606, 4.754, 21.585], [4.154, 2.939, 15.96], [2.033, 7.572, 12.912], [6.89, 0.632, 19.874], [3.015, 6.524, 15.945], [4.576, 10.584, 16.11], [8.189, 1.769, 15.886], [5.27, 4.545, 19.828], [3.001, 3.543, 17.224], [7.432, 3.584, 15.439], [7.863, 6.403, 14.004], [0.431, 8.304, 12.195], [1.462, 1.41, 17.967], [7.013, 7.896, 14.015], [0.623, 7.947, 15.52], [8.373, 8.69, 18.24], [8.142, 0.792, 13.919], [5.88, 3.708, 12.364], [3.355, 7.21, 18.333], [3.298, 9.244, 19.331]]}, "run_times": ["melt and quench of 2 cells with the learned potential PET-MAD, 64 runs (163 atoms): 2,264 to 5,360 s each on 4 vCPUs (AMD EPYC, Intel Xeon).", "r²SCAN relaxation, 128 runs (163 atoms): 98 to 851 s each on 16 vCPUs (AMD EPYC, Intel Xeon).", "HSE06 single point, 4 runs (163 atoms): 408 to 839 s each on 16 vCPUs (AMD EPYC, Intel Xeon)."]}